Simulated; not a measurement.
{"formula": "NiRh3As2", "space_group": "Ibam", "property": "optical response and colour of a metal", "method": {"name": "r²SCAN", "program": "dft", "known_error": "In our tests on 21 metals, its reflectance near 633 nm missed the measured one by 4 percentage points in the median, but by 19 to 28 in copper, TiN and AuAl₂, and in an earlier test by 38 in VN."}, "notes": ["The spectrum is that of independent particles, without local fields or spin–orbit coupling. The free electrons' damping isn't calculated, but taken as 0.1 eV. The transitions between bands are smeared by 0.1 eV, and their lifetimes, which would smooth peaks and dips, are left out.", "A reflectance is a flat surface's at normal incidence, and the colour is that of its mirror reflection in daylight. They and ε are means over polarisations. The film is free-standing and has that mean ε, and the sunlight is AM1.5G. The sphere is far smaller than the wavelength, and a value for a range is a mean over photon energy.", "The lowest plasmon is taken as the first energy at which ε₁ rises through zero with an ε₂ under 2, or under 5 if that zero is sharp. The strongest peak of energy loss can lie far higher. Over 8 eV ε₁ often grazes zero, so the plasmon can be many eV wide, and another zero could have counted. Its energy hasn't been tested against measurement."], "values": {"unscreened_plasma_energy_of_free_electrons_eV": 3.3, "least_unscreened_plasma_energy_over_polarisations_eV": 3.19, "polarisation_of_plasmon_and_onset": "none, as they are those of the mean ε", "lowest_plasmon_eV": 22.11, "interband_onset_eV": null, "reflectance_percent": {"450 nm": 49, "550 nm": 49, "633 nm": 51, "650 nm": 52}, "permittivity_at_633_nm": {"ε1": 5.0, "ε2": 21}, "interband_ε2": {"0.5 eV": 33, "0.75 eV": 22, "1 eV": 19, "1.25 eV": 26, "1.5 eV": 28, "2 eV": 20, "3 eV": 17, "5 eV": 8.8}, "colour_CIELAB": {"L*": 76, "a*": 2, "b*": 0, "C*": 2}, "sunlight_absorbed_by_an_opaque_piece_percent": 48, "daylight_through_a_10_nm_film_percent": 24, "width_of_hyperbolic_range_eV": 0.0, "absorption_of_a_small_sphere_in_water_um2_per_um3": {"400 to 700 nm": 12, "700 to 1350 nm": 4.1}, "mean_interband_ε2_from_800_to_2500_nm": 25}, "structure": {"cell": {"a": 5.177, "b": 12.307, "c": 5.266}, "sites": [["Ni", "4a", 0, 0, 0.25], ["Rh", "4b", 0.5, 0, 0.25], ["Rh", "8j", 0.2302, 0.1842, 0], ["As", "8j", 0.2425, 0.874, 0]], "relaxed_in": "r²SCAN", "starting_structure": "a calculated one from the Alexandria database"}, "ground_state": {"method": "r²SCAN", "program": "dft", "energy_above_hull_meV_per_atom": 85, "magnetic_order": "none"}, "notes_on_the_results": {"notes": ["The free electrons' plasma energy is 3.30 eV (3.2 along a, 3.5 along b and 3.2 along c). The mean ε₁ first rises through zero at 0.73 eV, but with an ε₂ of 26 that is too damped to count as a plasmon. The lowest zero that is sharp, or has little loss, is the plasmon at 22.11 eV.", "Up to 8 eV, the mean ε₂ of the transitions between bands has a local peak of 28 at 1.4 eV. It is already over 1 at 0.3 eV, the lowest energy that is looked at, so no onset is given. A clear window, in which it stays under 1 just above the plasmon, is looked for only where the plasmon lies under 5 eV.", "At 633 nm, by axis, ε is 9.6 + 19i along a, −1.9 + 25i along b and 7.3 + 18i along c. Depending on the polarisation, it reflects 48% along a, 59% along b and 47% along c, a contrast of 11 points by the unrounded values.", "The absorption of a small sphere of it in water has no strong, clear peak between 0.5 and 5 eV, but rises to 52 μm² per μm³ by 5 eV. The sphere's plasmon needs ε₁ near −3.5 and a small ε₂.", "From 3.42 eV to 7.09 eV, ε₁ is negative for one polarisation and positive for another, and that is the widest of several such stretches. But to count as hyperbolic it has to be larger in size than ε₂ in both, and no such range is 0.05 eV wide. Within that stretch it comes nearest at 5.38 eV, where ε is −1.7 + 7.6i along a, 2.4 + 11i along b and 0.20 + 8.1i along c."]}, "run_times": {"this_property": ["r²SCAN single point with independent-particle optics (12 atoms, 432 k-points, 193 bands, k·p interpolation between the k-points): 6.1 min on 4 vCPUs (Intel Xeon)."]}}